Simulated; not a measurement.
{"material": "A free film of monoclinic (P2₁/c) ZrO2 with (-101) faces, 8 layers of cations thick, at its crystal's own lattice, with 5 × (H2O taken up) on each face of the cell", "series": ["A free film of monoclinic (P2₁/c) ZrO2 with (-101) faces, 8 layers of cations thick, at its crystal's own lattice, with both faces ended alike. What changes is the ending.", "A free film of a compound in the phase monoclinic (P2₁/c) with (-101) faces, 8 layers of cations thick, at its crystal's own lattice, with 5 × (H2O taken up) on each face of the cell. What changes is the compound.", "A free film of ZrO2 with faces that come from the fluorite cube's {110}, 8 layers of cations thick, at its crystal's own lattice, with 5 × (H2O taken up) on each face of the cell. What changes is the phase and its face.", "A free film of monoclinic (P2₁/c) ZrO2 with (-101) faces, 8 layers of cations thick, at its crystal's own lattice, with n × (H2O taken up) on each face of the cell. What changes is the number n."], "method": "Plane-wave PAW DFT in VASP 6.6.1, with static nuclei and a 600 eV cutoff, on a neutral periodic film of Zr16O42H20 with 14 Å of vacuum and a dipole correction. It was cut from the crystal's r²SCAN+rVV10 structure (indexed on a cell of 5.130, 5.234 and 5.291 Å at 90.0°, 99.1° and 90.0°), with a face of 5.234 × 6.760 Å at 90.0°. Energies are on a 2×1 k-mesh that is shifted off Γ. Levels are on a 2×2 one with Γ, which can miss a band's edge, and so are HSE06's energies, as differences from r²SCAN+rVV10's. One-shot HSE06 is HSE06's energy and levels on r²SCAN+rVV10's orbitals, without self-consistency. There is no vibrational energy, substrate or electrode. The learned potential PET-MAD, with an electrostatic term of ours, relaxed 880 arrangements of a face on 1 cut of the crystal, with the inside held, and then 48 whole films. It also relaxed 15 starts made from the forms that like films take at another thickness or strain, in a smaller cell or in a like compound. This film comes from such a start. With steps from PET-MAD, r²SCAN+rVV10 relaxed 8 structures, and this is the lowest that keeps the phase. The others ended +0.02, +0.16, +0.18, +0.23, +0.23, +0.24 and +0.29 eV from it. No larger cell was searched, and no other phase unless this film or a like one fell into it. Every atom was free, with no symmetry. The other functionals' values are single points on that structure and on its crystal's. By our own marks, a film keeps its phase if at most a twentieth of its middle layers' bonds break, as few are new, and as vectors they lie within 0.42 Å of the crystal's on average. A bond that moves by over 1.2 Å counts as broken.", "known_errors": ["r²SCAN+rVV10's adsorption energies of water, with no vibrations, against 10 heats measured on oxides' powders: 39% off on average (our mark is 25%), and 10 are too large in size; the changes between them are 59% off (mark 50%), and 26 of 33 go the right way. This missed our marks.", "r²SCAN+rVV10's adsorption energies of water and ammonia, with no vibrations, against 6 from thermal desorption off single faces of TiO2 and MgO: 24% off on average (our mark is 25%), and 5 are too large in size; the changes between them are 40% off (mark 50%), and 6 of 6 go the right way. This met our marks.", "r²SCAN+rVV10's surface energies with water, against 7 measured on powders: 62% off on average (our mark is 25%), and 0 are too large in size; the changes between them are 92% off (mark 50%), and 13 of 17 go the right way. This missed our marks.", "The crystals' ionisation energies in HSE06, one-shot or self-consistent, against 9 from photoemission on oxides and GaN: 7% off on average (our mark is 10%), and 3 are too large in size; the changes between them are 71% off (mark 50%), and 24 of 27 go the right way. This missed our marks.", "A search with twice the effort, from another seed, found a lower form, by over 0.02 J/m², in 3 of 34 films with an ending or moved ions that keep their phase. The largest gain was 0.09 J/m², or 8% of their mean surface energy.", "The records give the forms so found, but a film with no such start may have missed as much.", "With hydrogen on the faces, the levels depend on which of several nearly tied arrangements is lowest. In 33 of our first 94 watered films with several forms, those within 0.1 eV of each other differed by over 0.5 eV in the vacuum's step, and by up to 1.9 eV, or 30% of an ionisation energy.", "In PBEsol, Quantum ESPRESSO's energies for each area differ from VASP's by 1.1% on average, in 82 of our bare films.", "On average over the 319 of our bare ZrO2 films that had both, one-shot HSE06 differs from self-consistent HSE06 by 0.2% in the energy for each area, +0.05 eV (+0.6%) in the ionisation energy and +0.12 eV (+2.4%) in the gap."], "doubts": ["Some of these results are doubtful; see the notes after them."], "thickness_at_the_crystal's_density_nm": 1.59, "r²SCAN+rVV10_phase": "Of the 76 bonds that its middle has as cut, it has broken 0, and it has made 0 new. As vectors they lie 0.06 Å from the crystal's. The coordination there is 6.7. So it keeps its phase.", "energies": {"about": "The film's energy over that of its crystal and the gases, for the area of its two faces, so it's their mean. The cell takes up 10 H2O, as free molecules at 0 K.", "surface_energy_J_per_m2": {"r²SCAN+rVV10": -0.957, "r²SCAN": -0.896, "PBEsol": -1.005, "LDA": -1.607, "one-shot HSE06": -0.664}, "the_compound's_usual_phase": "monoclinic (P2₁/c)", "the_film's_energy_over_that_phase's_crystal_and_the_gases_meV_per_cation": {"r²SCAN+rVV10": -264.2, "r²SCAN": -247.4, "PBEsol": -277.5, "LDA": -443.5, "one-shot HSE06": -183.4}, "coverage": "14.13 × (H2O taken up) per nm²", "energy_of_the_change_from_the_bare_film_eV": {"for": "each (H2O taken up)", "r²SCAN+rVV10": -1.153, "r²SCAN": -1.043, "PBEsol": -1.036, "LDA": -1.379, "one-shot HSE06": -0.897, "methods_agree_on_the_sign": "yes"}}, "r²SCAN+rVV10_stress": {"about": "The film's stress beyond its crystal's, as the mean of its two faces. It's positive where a face would shrink, and x is along the cell's first axis.", "surface_stress_N_per_m": {"xx": 0.57, "yy": 0.16, "xy": -0.09}}, "levels_eV": {"the_top's_vacuum_over_the_bottom's": {"r²SCAN+rVV10": 0.0, "r²SCAN": 0.0, "PBEsol": 0.0, "LDA": 0.0}, "about_the_edges": "Against the vacuum beside each face. The film's own edges are its last filled and first empty levels, wherever in the film they lie. The crystal's edges are those of the bulk, placed by the mean potential at the middle layers' cations, so they leave out surface states and confinement.", "the_film's_own_edges": {"r²SCAN+rVV10": {"top": {"ionisation_energy": 6.77, "electron_affinity": 2.62}, "bottom": {"ionisation_energy": 6.77, "electron_affinity": 2.62}, "gap": 4.15}, "one-shot HSE06": {"top": {"ionisation_energy": 7.56, "electron_affinity": 2.18}, "bottom": {"ionisation_energy": 7.57, "electron_affinity": 2.18}, "gap": 5.39}}, "the_crystal's_edges": {"r²SCAN+rVV10": {"top": {"ionisation_energy": 6.82, "electron_affinity": 2.67}, "bottom": {"ionisation_energy": 6.82, "electron_affinity": 2.68}, "gap": 4.14}, "one-shot HSE06": {"top": {"ionisation_energy": 7.55, "electron_affinity": 2.24}, "bottom": {"ionisation_energy": 7.55, "electron_affinity": 2.24}, "gap": 5.31}}, "change_in_the_crystal's_ionisation_energy_from_the_bare_film_as_the_faces'_mean": {"r²SCAN+rVV10": 0.15, "one-shot HSE06": 0.14, "methods_agree_on_the_sign": "yes"}}, "r²SCAN+rVV10_structure": {"about": "Coordinations are Hoppe's effective ones, with their weighted bond lengths. An anion's charge is Bader's, with its hydrogens'. A face's anions are those down to 1.2 Å under its outer layer of cations.", "space_group_within_0.05_A": "P-1", "its_cut_leaves_two_like_faces": true, "the_crystal": {"coordination": 6.7, "bond_A": 2.143, "bader_charge_e": 2.67, "anions": ["4 O on 3 cations at 2.10 Å, -1.31 e", "4 O on 4 cations at 2.21 Å, -1.36 e"]}, "layers_of_cations_from_the_top": {"coordination": [6.6, 6.8, 6.6, 6.7, 6.7, 6.6, 6.8, 6.6], "bond_A": [2.141, 2.142, 2.142, 2.143, 2.143, 2.142, 2.142, 2.141], "bader_charge_e": [2.68, 2.67, 2.67, 2.67, 2.67, 2.67, 2.67, 2.68]}, "each_face's_anions_and_any_foreign_ones_inside": {"top": ["1 O on 2 cations at 1.99 Å, -1.24 e", "2 O on 4 cations at 2.21 Å, -1.36 e", "1 OH on 1 cation at 2.11 Å, -0.69 e", "3 OH on 2 cations at 2.17 Å, -0.69 e", "2 OH2 on 0 cations, -0.00 e", "1 OH2 on 1 cation at 2.24 Å, -0.00 e"], "bottom": ["1 O on 2 cations at 1.99 Å, -1.24 e", "2 O on 4 cations at 2.21 Å, -1.36 e", "1 OH on 1 cation at 2.11 Å, -0.68 e", "3 OH on 2 cations at 2.17 Å, -0.69 e", "2 OH2 on 0 cations, -0.00 e", "1 OH2 on 1 cation at 2.24 Å, -0.00 e"]}, "cell_A": [[5.234, 0.0, 0.0], [0.0, 6.76, 0.0], [0.0, 0.0, 35.0]], "fractional_positions": {"H": "0.5132 0.2204 0.8007; 0.3388 0.4080 0.7959; 0.9960 0.1647 0.7926; 0.2022 0.7327 0.7871; 0.7804 0.9055 0.7672; 0.5881 0.7163 0.7630; 0.8058 0.2317 0.7603; 0.3031 0.2848 0.7488; 0.1838 0.0222 0.7184; 0.8342 0.0179 0.7018; 0.1650 0.7609 0.2982; 0.8155 0.7568 0.2815; 0.6967 0.4943 0.2512; 0.1944 0.5474 0.2397; 0.4114 0.0630 0.2370; 0.2194 0.8737 0.2327; 0.7971 0.0463 0.2129; 0.0044 0.6144 0.2074; 0.6615 0.3714 0.2041; 0.4872 0.5590 0.1993", "O": "0.3356 0.2638 0.7993; 0.8296 0.1339 0.7816; 0.2700 0.6362 0.7696; 0.7657 0.7641 0.7594; 0.7492 0.4031 0.7294; 0.2452 0.3166 0.7228; 0.1595 0.8969 0.7052; 0.6579 0.0532 0.6964; 0.7422 0.6509 0.6737; 0.2516 0.5792 0.6692; 0.3262 0.1518 0.6469; 0.8298 0.3218 0.6395; 0.7520 0.9055 0.6172; 0.2376 0.8308 0.6101; 0.1686 0.4164 0.5888; 0.6651 0.5817 0.5824; 0.7416 0.1654 0.5602; 0.2563 0.0940 0.5538; 0.3328 0.6770 0.5311; 0.8329 0.8411 0.5256; 0.7569 0.4255 0.5033; 0.2419 0.3532 0.4967; 0.1660 0.9375 0.4744; 0.6661 0.1017 0.4689; 0.7427 0.6847 0.4462; 0.2574 0.6133 0.4398; 0.3339 0.1969 0.4177; 0.8305 0.3623 0.4112; 0.7615 0.9479 0.3899; 0.2471 0.8733 0.3828; 0.1694 0.4570 0.3605; 0.6731 0.6270 0.3531; 0.7477 0.1997 0.3308; 0.2572 0.1280 0.3263; 0.3413 0.7257 0.3036; 0.8397 0.8821 0.2948; 0.7543 0.4624 0.2772; 0.2504 0.3759 0.2706; 0.2339 0.0151 0.2406; 0.7295 0.1431 0.2304; 0.1709 0.6452 0.2183; 0.6648 0.5156 0.2007", "Zr": "0.0305 0.5915 0.7218; 0.5474 0.3551 0.6809; 0.4514 0.8617 0.6616; 0.9529 0.6087 0.6214; 0.0422 0.1292 0.6071; 0.5416 0.8720 0.5641; 0.4568 0.3866 0.5493; 0.9572 0.1314 0.5077; 0.0417 0.6473 0.4923; 0.5422 0.3920 0.4507; 0.4573 0.9066 0.4359; 0.9570 0.6495 0.3929; 0.0462 0.1700 0.3786; 0.5479 0.9172 0.3384; 0.4520 0.4238 0.3191; 0.9690 0.1876 0.2782"}}, "notes_on_the_results": {"doubts": ["It lies on another cut of the crystal than the one that breaks the fewest bonds, on which it ended higher or left its phase. Its cut leaves part of a rumpled layer on each face, so each of its layers here joins parts of two. Like films may lie on either cut, and a difference between them can be mainly due to that.", "The bare film that its change counts from lies on another cut of the crystal, so that change includes rearranging the film from one cut to the other.", "Some of its molecules are on no cation, and can turn at little cost, so its levels and the vacuum's step are those of just one of many nearly tied arrangements."]}, "run_times": ["a crystal's r²SCAN+rVV10 relaxation in VASP, with steps from PET-MAD (12 atoms): 274 s on 16 vCPUs (AMD EPYC).", "a search of the faces with the learned potential PET-MAD, 5 runs (48 to 78 atoms): 136 to 1,084 s each on 16 vCPUs (AMD EPYC, Intel Xeon).", "a film's r²SCAN+rVV10 relaxation in VASP, with steps from PET-MAD, 9 runs (48 to 78 atoms): 429 to 2,000 s each on 16 vCPUs (AMD EPYC, Intel Xeon).", "relaxations with the learned potential PET-MAD, 5 runs (48 to 78 atoms): 42 to 98 s each on 8 vCPUs (AMD EPYC).", "a film's single points in VASP, in r²SCAN+rVV10, r²SCAN, PBEsol and the LDA, with Bader's charges by critic2, 2 runs (48 to 78 atoms): 662 to 1,217 s each on 16 vCPUs (AMD EPYC).", "a film's one-shot HSE06 single point in VASP, after one in r²SCAN+rVV10, 2 runs (48 to 78 atoms): 820 to 1,416 s each on 16 vCPUs (AMD EPYC).", "a crystal's single points in VASP, in r²SCAN+rVV10, r²SCAN, PBEsol and the LDA, with Bader's charges by critic2 (12 atoms): 153 s on 8 vCPUs (AMD EPYC).", "a crystal's one-shot HSE06 single point in VASP, after one in r²SCAN+rVV10, 2 runs (12 atoms): 177 to 197 s each on 8 vCPUs (AMD EPYC).", "a crystal's single points in VASP, in r²SCAN+rVV10, r²SCAN, PBEsol and the LDA, with Bader's charges by critic2 (12 atoms): 179 s on 16 vCPUs (AMD EPYC).", "a film's HSE06 single point in VASP, after one in r²SCAN+rVV10 (48 atoms): 4,230 s on 32 vCPUs (Intel Xeon).", "a crystal's HSE06 single point in VASP, after one in r²SCAN+rVV10 (12 atoms): 1,122 s on 16 vCPUs (AMD EPYC).", "a molecule's r²SCAN+rVV10 relaxation in VASP, and its single points in the other functionals (3 atoms): 457 s on 16 vCPUs (AMD EPYC)."]}